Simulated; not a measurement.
{"formula": "ZrRh3", "space_group": "Pm-3m", "property": "surface energy and work function", "of": {"face": "(1 1 1)", "termination": "ZrRh3, with ZrRh3 at 2.27 Å beneath it as cut"}, "method": {"name": "r²SCAN on a slab", "program": "dft", "known_error": "In our r²SCAN tests, work functions were 0.2 eV too low on average and up to 0.7 (37 faces of 16 crystals), and five elements' mean surface energies within 21% of measurement; compounds' are untested."}, "notes": ["The surface stress is rough: in our test on one face of a metal, it went from 0.8 to 1.9 N/m with the mesh and the thickness.", "The cut breaks 22.4 Rh–Rh (2.78 Å) and 22.4 Zr–Rh (2.78 Å) bonds per nm², for the two new faces together.", "The slab is bare and stoichiometric. A learned potential (PET-OMat) chose its cut and starting positions, from which r²SCAN relaxed it. A reconstruction may have been missed, and no other thickness was tried."], "structure": {"cell": {"a": 3.93}, "sites": [["Zr", "1a", 0, 0, 0], ["Rh", "3c", 0, 0.5, 0.5]], "relaxed_in": "r²SCAN", "starting_structure": "a measured one from the Crystallography Open Database", "slab": {"atoms": 28, "thickness_A": 15.9, "surface_cell": {"a": 5.56, "b": 5.56, "gamma": 60.0}}}, "values": {"surface_energy_J_per_m2": 2.26, "work_function_eV": 4.44, "tensile_surface_stress_averaged_over_directions_N_per_m": 1.7, "outer_atoms_move_out_from_slab_middle_A": {"Zr": -0.11, "Rh": -0.06}}, "ground_state": {"method": "r²SCAN", "program": "dft", "energy_above_hull_meV_per_atom": 0, "magnetic_order": "none"}, "run_times": {"this_property": ["The learned potential PET-OMat, first guess at the structure, which DFT may not use (4 atoms): 8 s on 4 vCPUs (AMD EPYC).", "The learned potential PET-OMat, screening and relaxations of candidate slabs, 3 runs (at most 112 atoms): from 29 s (1 face) to 73 s (8 faces) on 16 vCPUs (AMD EPYC), summing to 2.4 min.", "r²SCAN relaxation in a fixed cell, 4 runs (cell with vacuum): from 15 s (28 atoms, 49 k-points, 4 steps) to 67 s (48 atoms, 35 k-points, 5 steps) on 16 vCPUs (AMD EPYC), summing to 2.1 min.", "r²SCAN single point, 3 runs (cell with vacuum): from 19 s (28 atoms, 100 k-points) to 71 s (48 atoms, 70 k-points) on 16 vCPUs (AMD EPYC), summing to 2.3 min.", "r²SCAN single point, 5 runs: from 13 s (4 atoms, 3,332 k-points) to 53 s (16 atoms, 196 k-points, cell with vacuum) on 4 vCPUs (AMD EPYC), summing to 2.8 min.", "Together these used 2.0 vCPU-hours.", "These runs were for 4 cuts of its faces together."]}}